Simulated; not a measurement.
{"formula": "Ti4CoAg", "space_group": "P4/mmm", "property": "magnetic moments under pressure", "method": {"name": "r²SCAN, from cells of slightly less and more volume with the shape and atoms relaxed, at 0 K", "program": "dft", "known_error": "In our tests of r²SCAN on three strongly magnetic metals, the net moment's fall with pressure was within 12% of the measured one in two of them, but three times too small in YFe₂, and in 29 crystals whose d ln m/d ln V was 1 or more, another meta-GGA found no magnetic order in half, and typically differed by a factor of two in the rest."}, "notes": ["The remaining notes are on the crystal's structure and ground state.", "r²SCAN puts the magnetic metals Cr, Fe and Co too low in energy beside many of their compounds, so one that has been made can seem unstable, most of all where that element is among its competing phases.", "r²SCAN can give a metal moments that are too large, or that the real one lacks, and can choose the wrong order."], "caution": "The crystal's structure or ground state is in some doubt; see the notes after the results.", "structure": {"cell": {"a": 2.966, "c": 10.747}, "sites": [["Ti", "2g", 0, 0, 0.3123], ["Ti", "2h", 0.5, 0.5, 0.1402], ["Co", "1a", 0, 0, 0], ["Ag", "1d", 0.5, 0.5, 0.5]], "relaxed_in": "r²SCAN", "starting_structure": "a calculated one, made by putting other elements into a structure from the Materials Project or the Crystallography Open Database and relaxing it with the learned potential PET-OMat"}, "values": {"log_moment_slope_with_log_volume": 2.14, "hydrostatic_bulk_modulus_GPa": 129}, "ground_state": {"method": "r²SCAN", "program": "dft", "energy_above_hull_meV_per_atom": 1, "magnetic_order": "ferromagnetic", "kind_of_order_is_decided_in_this_method": false}, "notes_on_the_results": {"notes": ["With 2% less and more volume (steps of 0.02 in ln V), and the shape and atoms relaxed, in the same magnetic order, the pressure changes by +2.70 and −2.47 GPa, which is a bulk modulus of 129 GPa. Each 1% of volume changes a by 0.30% and c by 0.40%.", "The integral of the spin density's size, which is 0.32 μB per atom, changes by −4.26% when squeezed and by +4.30% when stretched, so d ln m/d ln V is 2.14. The net moment changes by +0.003 and −0.003 μB per formula unit.", "The remaining notes are on the crystal's structure and ground state.", "The magnetic order is undecided, since the lowest states are too close to rank with confidence."]}, "run_times": {"this_property": ["r²SCAN relaxation in a fixed cell, 5 runs (6 atoms, 864 k-points, spin-polarised): from 14 s (2 steps) to 19 s (3 steps) on 16 vCPUs (AMD EPYC), summing to 84 s."]}}